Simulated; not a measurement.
{"formula": "BaMg2In2", "space_group": "P4/nmm", "property": "orbital make-up of the electronic states", "method": {"name": "r²SCAN, with Löwdin's projections of the states", "program": "our DFT code", "known_error": "In our tests on 61 crystals, our DFT code and VASP agreed within 0.05 eV on a centre and 1 point on a share nine times in ten, but another choice of orbitals often changes a share by 10 to 60% of itself, and typically moves a centre by 0.1 eV, or by 0.3 for an early metal's d and 0.7 for a metal's p."}, "notes": ["Our DFT code projects the states on free atoms' orbitals, made orthogonal by Löwdin's method, and our own script averages over energy, so counts and shares are approximate.", "A shell's centre is the mean energy of the middle 80% of its filled states, over all its element's atoms, and its marks are the means around their 10% and 90% points. Its count includes its share of the bonds, so a formally empty shell has one too.", "Energies are from the Fermi level, and states are counted down to −17 eV. A shell may have gaps between its marks, so its centre is a mean and needn't be a level. Weight in a distant band can pull a mark far out, and the centre too.", "Densities of states are of both spins, and are converged to about 5%, except beside narrow peaks and in dips. Those at the Fermi level are averaged over about 0.1 eV, so beside a steep edge they take in its tail.", "The rest of the states lies in shells that aren't named, such as most elements' outer s, or in no orbital, as between the atoms. Most metals' empty p shells aren't projected on, so their neighbours' counts and shares take in part of that weight.", "The empty d shell of Ba is projected on for the shares, and not for the counts.", "The d shell of Ba is wide enough to take in part of the neighbours' states, so its weight at the Fermi level can be too high.", "These states are calculated without spin–orbit coupling, which would split Ba 5p and In 5p."], "caution": "The crystal's structure or ground state is in some doubt; see the notes after the results.", "values": {"filled_shells": {"Ba 5p": {"electrons_per_atom": 6.0, "centre_eV": -13.76, "lower_mark_eV": -13.8, "upper_mark_eV": -13.7}, "In 5s": {"electrons_per_atom": 1.6, "centre_eV": -5.23, "lower_mark_eV": -6.9, "upper_mark_eV": -2.1}, "In 5p": {"electrons_per_atom": 3.2, "centre_eV": -1.45, "lower_mark_eV": -4.3, "upper_mark_eV": -0.2}}, "states_at_the_fermi_level_per_eV_per_atom": 0.53, "mean_states_per_eV_per_atom_in_ranges_from_the_fermi_level": {"−1.5 to 0 eV": 0.62, "−0.3 to 0 eV": 0.67, "0 to 0.3 eV": 0.44, "0 to 1.5 eV": 0.3}, "shares_at_the_fermi_level_percent": {"In 5p": 62, "Ba 5d": 26, "In 5s": 3, "the rest": 8}, "states_at_the_fermi_level_per_eV_per_atom_of_its_element": {"Ba 5d": 0.7, "In 5s": 0.045, "In 5p": 0.82}}, "structure": {"origin_choice": 2, "cell": {"a": 4.905, "c": 12.411}, "sites": [["Ba", "2c", 0.25, 0.25, 0.2497], ["Mg", "2a", 0.75, 0.25, 0], ["Mg", "2c", 0.25, 0.25, 0.6344], ["In", "2b", 0.75, 0.25, 0.5], ["In", "2c", 0.25, 0.25, 0.8671]], "relaxed_in": "r²SCAN", "starting_structure": "a calculated one from the Alexandria database"}, "ground_state": {"method": "r²SCAN", "program": "our DFT code", "energy_above_hull_meV_per_atom": 44, "magnetic_order": "none"}, "notes_on_the_results": {"notes": ["Within 1.5 eV of the Fermi level the density of states, per eV and atom and averaged over about 0.1 eV, is highest (0.84) at −0.65 eV. It stays above half of that from −1.48 to +0.47 eV. Within 1.5 eV of the Fermi level it is lowest (0.092) at +1.15 eV.", "The remaining notes are on the crystal's structure and ground state.", "The crystal lies 44 meV per atom above another structure of this formula, one from the Materials Project in space group I4/mmm."]}, "run_times": {"this_property": ["Our DFT code, r²SCAN single point with density of states, 2 runs (10 atoms, 147 k-points, 1,176-point k-mesh for the density of states): 18 to 19 s each on 16 vCPUs (AMD EPYC).", "Of these, the runs added for the analysis of the shells (methods run: r²SCAN) used 4.8 vCPU-minutes.", "Of these, the runs added for the analysis of the Fermi level (methods run: r²SCAN) used 5.1 vCPU-minutes.", "A calculation may also rest on runs that weren't added for it."]}}